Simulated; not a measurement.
{"compound": "Ta(acac)(OEt)4", "formula": "C13H27O6Ta", "g_per_mol": 460.3, "ligands_with_charges_guessed_from_their_bond_lengths": {"acac": "CC(=O)C=C(C)[O-], bound by 2 O", "OEt": "CC[O-], bound by 1 O"}, "crystal": "The start is a measured structure (at 295 K, Werndrup et al., 2004, doi:10.1039/b306282a; COD 7204695). As it's used here, it's in P2_1/c and is made of molecules, with 4 C13H27O6Ta in a primitive cell.", "method": "Plane-wave PAW DFT in VASP 6.6.1, at 520 eV, without spin–orbit coupling. rev-vdW-DF2 relaxed the crystal, with its cell and in its starting symmetry unless a mode at Γ proved clearly unstable, and the free molecule. r²SCAN-D4, r²SCAN+rVV10 and, in all but the dearest crystals, PBE0-D4 are single points on those structures. The compound is taken to stay this crystal and to evaporate whole: melting, other crystal forms, the loss of a ligand and decomposition weren't calculated, so a value doesn't show that it can be sublimed. Each molecule is in a cube that keeps it over 9 Å from its images, with a dipole correction. The crystal's k-mesh is 2×1×2 for its energies, in a primitive cell of 8.3×14.8×14.1 Å, and repeats over at least 10.5 Å for its relaxation. PBE0's exact exchange is cut off at 7 Å in both phases. No larger or smaller molecule was tried in the vapour. Its vibrations weren't calculated, so it has no vapour pressure, and the crystal's stability is untested.", "known_errors": ["In a check against measurements, rev-vdW-DF2 met our marks for enthalpies and temperatures, but missed our mark for changes between like compounds. They're mostly halides, carbonyls, cyclopentadienyls and β-diketonates, with no amide or alkoxide. Some vibrations, single points and gases' shapes were redone after its first scores.", "On 69 measured crystals the enthalpy's mean error was 13% in rev-vdW-DF2, 13% in r²SCAN-D4, 19% in r²SCAN+rVV10 and 11% in PBE0-D4, with biases of +8%, +3%, +17% and +3%. Part of that is the measurements', as two of one compound differ by 13% on average, in the 39 that have several. In rev-vdW-DF2 the change between 92 like pairs was off by 14 kJ/mol (81% of its mean size), with the right sign in 40 of the 53 changes of 10 kJ/mol or more.", "On 29, the kelvins at which a measured pressure is reached were off by 8%, 12%, 8% and 12%, in that order of methods, and the pressures by a mean 1.0, 1.6, 1.0 and 1.7 powers of ten. For the 16 metal-organics, hypothetical packings included, log10 of the calculated pressure over the measured one averaged +1.2, +1.9, +0.1 and +2.4, and 9 M(acac)3's entropies of sublimation were 12 to 20% too high, which r²SCAN+rVV10's high enthalpies offset.", "Hypothetical packings were off by 24% in 25 enthalpies and 15% in 6 temperatures, in rev-vdW-DF2. The worst temperature, ZrBr4's, was off by -44%.", "A second DFT program, our DFT code, repeated 44 early crystals' static energies on the same structures. It differed by a mean 1.5% in r²SCAN+rVV10, but was always lower in rev-vdW-DF2: by 4 to 7% for compounds with carbon, and by up to 18% for halides.", "In small crystals, 680 eV (six tested) or finer grids (five) moved the static energies by 0.6% at most. Another 3 Å on the least vacuum and the mesh's least repeat (eleven) moved them by up to 0.3%, or 2% in SbI3. A larger cell for the vibrations moved six crystals' entropies by up to 1.6%, and their lowest optical modes by up to 7%, but in 39 whose first cell had forces of over 0.04 eV/Å it moved the entropy by up to 6%, and in 17 of those a low mode by 10 to 58%. ", "For a random 30 early molecules of over 35 atoms, a longer search of the gas's shapes, from another seed, gained at most 0.6 kJ/mol (0.3% of the static energy). "], "spin": {"net_unpaired_electrons": "0", "about": "The lowest that was found in r²SCAN, for the molecule in its starting shape. It's held in both phases, with the crystal's molecules parallel.", "others_in_kJ_per_mol_above_it": {"2": 224}}, "sublimation": [{"change": "Ta(acac)(OEt)4, crystal → Ta(acac)(OEt)4, gas", "static_energy_kJ_per_mol": {"rev-vdW-DF2": 132.2, "r²SCAN-D4": 119.7, "r²SCAN+rVV10": 139.2, "PBE0-D4": 110.6, "range": "28.6 kJ/mol, 23% of their mean size"}, "enthalpy_at_298_K_kJ_per_mol_guessed_as_2RT_less": {"rev-vdW-DF2": 127.2, "r²SCAN-D4": 114.7, "r²SCAN+rVV10": 134.2, "PBE0-D4": 105.7, "range": "28.5 kJ/mol, 24% of their mean size"}}], "parts_of_the_first_static_energy_kJ_per_mol": {"parting_the_rigid_molecules_in_rev-vdW-DF2": 140.2, "their_relaxing_in_the_gas_in_rev-vdW-DF2": -8.0, "the_D4_term_of_r²SCAN-D4": 65.8, "the_D4_term_of_PBE0-D4": 109.2}, "in_rev-vdW-DF2": {"mean_bonds_Å": {"measured": {"Ta–O": 1.932}, "relaxed_crystal": {"Ta–O": 1.993}, "gas": {"Ta–O": 1.997}}, "crystal": {"density_g_per_cm3": 1.761, "short_contacts_between_molecules_Å": {"O···H": 2.46, "C···C": 3.41, "H···H": 2.32, "Ta···C": 4.32}, "space_group": "P2_1/c", "hall_symbol": "-P 2ybc", "cell_Å_and_degrees": [8.324, 14.842, 16.258, 90.0, 120.168, 90.0], "fractional_sites": "Ta 0.1816 0.6690 0.7225; O 0.9889 0.5794 0.6171; O 0.1730 0.5672 0.8120; O 0.9671 0.7165 0.7245; O 0.3650 0.5884 0.7214; O 0.1653 0.7480 0.6259; O 0.3647 0.7301 0.8352; C 0.9632 0.4577 0.7054; C 0.9159 0.5036 0.6209; C 0.0878 0.4909 0.7964; C 0.7719 0.4658 0.5268; C 0.1256 0.4384 0.8831; C 0.6979 0.7651 0.7326; C 0.5843 0.4744 0.7333; C 0.1671 0.8494 0.5096; C 0.8106 0.6862 0.7291; C 0.3997 0.4946 0.7269; C 0.1805 0.7528 0.5430; C 0.6513 0.7832 0.9696; C 0.5334 0.7023 0.9163; H 0.8972 0.3928 0.7003; H 0.7086 0.4042 0.5355; H 0.8345 0.4507 0.4825; H 0.6635 0.5169 0.4883; H 0.0736 0.3690 0.8659; H 0.0572 0.4725 0.9177; H 0.2759 0.4389 0.9347; H 0.5784 0.7403 0.7377; H 0.6453 0.8068 0.6680; H 0.7844 0.8082 0.7946; H 0.6087 0.4011 0.7369; H 0.6994 0.5057 0.7974; H 0.5873 0.5011 0.6710; H 0.1838 0.8521 0.4466; H 0.2760 0.8914 0.5661; H 0.0306 0.8783 0.4904; H 0.7235 0.6434 0.6663; H 0.8581 0.6433 0.7930; H 0.3987 0.4669 0.7899; H 0.2848 0.4612 0.6636; H 0.3149 0.7226 0.5590; H 0.0683 0.7116 0.4865; H 0.6867 0.8230 0.9237; H 0.7815 0.7620 0.0329; H 0.5755 0.8272 0.9932; H 0.4987 0.6620 0.9627; H 0.6091 0.6573 0.8927"}, "gas": {"Ta(acac)(OEt)4": {"search": "The learned potential OrbMol-v2 relaxed 80 shaken starts, with any groups turned, and no other isomer tried. DFT relaxed the shape that it has in the crystal's start, and the potential's lowest. The second ended lower, by 0.8 kJ/mol.", "ligand_atoms_at_bonding_distance": "Ta has 6 O", "dipole_D": 4.28, "structure_Å": "Ta -0.315 0.460 -0.141; O -0.809 -1.278 1.024; O 1.571 -0.596 -0.166; O 0.373 1.167 1.518; O -0.805 -0.680 -1.615; O -2.044 1.191 0.196; O 0.441 1.769 -1.304; C 1.146 -2.629 0.992; C -0.185 -2.354 1.345; C 1.960 -1.738 0.273; C -0.976 -3.341 2.160; C 3.393 -2.090 -0.023; C 2.609 1.543 2.353; C 0.270 -2.325 -3.036; C -3.665 0.719 1.932; C 1.253 0.887 2.583; C -0.896 -1.994 -2.112; C -2.741 1.748 1.298; C 2.404 1.672 -2.721; C 0.895 1.850 -2.644; H 1.579 -3.574 1.317; H -0.407 -4.251 2.384; H -1.897 -3.605 1.618; H -1.286 -2.863 3.103; H 3.669 -3.083 0.353; H 4.052 -1.332 0.431; H 3.563 -2.050 -1.110; H 2.495 2.634 2.264; H 3.061 1.168 1.423; H 3.288 1.330 3.194; H 0.173 -3.352 -3.422; H 1.227 -2.243 -2.500; H 0.293 -1.631 -3.890; H -4.397 0.353 1.197; H -4.212 1.167 2.777; H -3.085 -0.140 2.300; H 0.800 1.264 3.520; H 1.370 -0.209 2.694; H -0.929 -2.710 -1.267; H -1.853 -2.089 -2.659; H -2.003 2.116 2.037; H -3.319 2.615 0.930; H 2.745 1.755 -3.765; H 2.693 0.686 -2.331; H 2.915 2.443 -2.124; H 0.380 1.074 -3.242; H 0.600 2.838 -3.042"}}}, "run_times": ["r²SCAN single point on a molecule, to choose its spin, in VASP, 2 runs (47 atoms): 50 to 284 s each on 16 vCPUs (AMD EPYC, Intel Xeon).", "rev-vdW-DF2 relaxation of a crystal and its cell in VASP (188 atoms): 4,045 s on 16 vCPUs (AMD EPYC).", "single points on a crystal, up to r²SCAN+rVV10, in VASP (188 atoms): 1,111 s on 16 vCPUs (AMD EPYC).", "single points on a crystal, up to PBE0, in VASP (188 atoms): 3,981 s on 32 vCPUs (AMD EPYC).", "rev-vdW-DF2 single point on a molecule in its crystal's shape, in VASP (47 atoms): 136 s on 16 vCPUs (AMD EPYC).", "a search of a molecule's shapes, with the learned potential OrbMol-v2 (47 atoms): 322 s on 8 vCPUs (Intel Xeon).", "rev-vdW-DF2 relaxation of a molecule in VASP, 2 runs (47 atoms): 2,467 to 2,499 s each on 16 vCPUs (AMD EPYC, Intel Xeon).", "single points on a molecule, up to r²SCAN+rVV10, in VASP (47 atoms): 389 s on 16 vCPUs (Intel Xeon).", "single points on a molecule, up to PBE0, in VASP (47 atoms): 247 s on 16 vCPUs (Intel Xeon)."]}